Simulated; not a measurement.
{"formula": "CuIrSiS4", "space_group": "Imma", "property": "refractive index and optical absorption", "method": {"name": "r²SCAN by independent particles, moved to HSE06's gap, without excitons, local fields, phonons or spin–orbit coupling", "program": "dft", "known_error": "In our tests on 54 crystals with direct gaps over 1.2 eV, it missed the refractive index measured below the gap by 3% on average, while Abbe numbers were about a quarter too high, and absorption near the edge was often only half the measured."}, "notes": ["If p, d or f levels of Ir form a band edge, spin–orbit coupling mixes them, which can brighten a weak or forbidden transition, though not one that parity forbids, and can shrink the spread between polarisations.", "The onsets share the error of HSE06's gap. In our tests on nine compounds of Pd, Pt or Ir without moments, none an oxide, fluoride or chloride, HSE06 missed the measured gap by 0.3 eV on average, either way.", "The remaining notes are on the crystal's structure and ground state.", "r²SCAN puts Cu's and Ag's filled d levels too high, so such a compound's gap is typically 0.6 to 1.1 eV too narrow, and can close."], "caution": "Some of these results are doubtful; see the notes after them.", "structure": {"cell": {"a": 6.84, "b": 7.052, "c": 9.648}, "sites": [["Cu", "4e", 0, 0.25, 0.6207], ["Si", "4c", 0.25, 0.25, 0.25], ["Ir", "4a", 0, 0, 0], ["S", "8h", 0, -0.02, 0.7559], ["S", "8i", 0.2284, 0.25, 0.0139]], "relaxed_in": "r²SCAN", "starting_structure": "a guess, made by putting other elements into a known structure and scaling its cell"}, "values": {"refractive_index_at_long_wavelengths": 3.04, "electronic_permittivity": 9.27, "refractive_index_at_589_nm": 3.45, "refractive_index_at_589_nm_by_polarisation": {"along a": 3.47, "along b": 3.45, "along c": 3.42}, "birefringence_at_long_wavelengths": 0.087, "birefringence_at_589_nm": 0.048, "abbe_number": null, "onset_of_direct_absorption_at_1_per_μm_eV": 2.18, "onset_above_band_gap_eV": 0.12, "onset_of_direct_absorption_at_10_per_μm_eV": 2.68, "direct_absorption_at_589_nm_per_μm": 0.48, "efficiency_of_an_ideal_solar_cell_0.5_μm_thick_by_direct_absorption_percent": 18.5}, "ground_state": {"method": "r²SCAN", "program": "dft", "energy_above_hull_meV_per_atom": 0, "magnetic_order": "none"}, "notes_on_the_results": {"notes": ["Every transition is moved up by 0.64 eV, which makes the least direct gap 2.06 eV, as in HSE06. That is also its band gap.", "The transition across r²SCAN's least direct gap, at Γ, is weak: its Kane energy 2|p|²/m is 0.61 eV, as a mean over polarisations (0.00 along a, 0.00 along b and 1.8 along c). The first transition at that point whose mean Kane energy is 1 eV or more lies 0.44 eV higher.", "Some polarisation reaches 1 per μm at 2.08 eV, and at 2.41 eV all of them do, a spread of 0.32 eV. By axis, it is first reached at 2.20 eV along a, 2.41 eV along b and 2.08 eV along c.", "Up to 9 eV, the mean ε₂, smoothed, has peaks of 11 at 3.9 eV and 11 at 6.5 eV.", "Light of 589 nm lies above the direct gap, so the index there is the real part of a complex one, which we haven't tested and which can change fast with the wavelength. The mean index rises by 0.3331 from 656 to 486 nm, for an Abbe number of 7.4, which doesn't count, since the crystal absorbs at or near those wavelengths.", "Sunlight (AM1.5G) offers 13.3 mA/cm² above the band gap of 2.06 eV, of which a film 500 nm thick on a mirror, with no reflection at its front, absorbs 11.5. With only the radiative loss of a perfect absorber with that gap, a film's efficiency would be 18.5%."]}, "run_times": {"this_property": ["HSE06 single point with band energies (14 atoms, 4×4×4 k-mesh, bands at 3 k-points): 32 s on 16 vCPUs (AMD EPYC).", "r²SCAN single point with independent-particle optics, 2 runs (14 atoms, 72 k-points): 15 s (1 k-point for the optics, 30 empty bands) and 4.0 min (58 empty bands) on 4 vCPUs (AMD EPYC).", "Together these used 25 vCPU-minutes."]}}